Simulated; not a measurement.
{"formula": "La2CuCoO6", "space_group": "R-3", "property": "infrared spectrum", "method": {"name": "r²SCAN+U (U = 2.3 eV on Co), from the harmonic vibrations at Γ and the Born charges, with those charges from Berry phases, and with the electronic permittivity in PBEsol+U (U = 3.32 eV on Co and 7 eV on Cu)", "program": "dft", "known_error": "In our tests of r²SCAN on 200 measured infrared and Raman lines of 41 crystals, half of the frequencies were within 1.6% and nine in ten within 7%, soft ones worst, but no intensity was compared with a measurement; none of those tests was on a magnet."}, "notes": ["By symmetry, the optical modes are 4Ag + 4Eg, seen in Raman spectra alone; and 5Au + 5Eu, seen in infrared spectra alone.", "Only a few kinds of bond are examined in naming a mode's motion, so it may also stretch others.", "An imaginary frequency means that in r²SCAN+U the crystal would distort along that vibration.", "The lines are at their harmonic, transverse frequencies, and a negative one is imaginary. Stability away from Γ wasn't calculated. Intensities are areas, averaged over directions and for a mole of the formula as it's written. A relative one has the largest as 100, and is null where symmetry forbids the line. Brackets give the direction of the field that is absorbed. Only the main shares of the kinetic energy are given.", "The remaining notes are on the crystal's structure and ground state.", "r²SCAN binds monovalent Cu in oxides too weakly against divalent Cu and the metal, by about 0.1 eV for each Cu atom in our test against measurement. So it makes Cu₂O unstable against CuO and Cu, though the real one is stable.", "r²SCAN+U can choose the wrong magnetic order, or give one to a crystal that really has none."], "caution": "The crystal's structure or ground state is in some doubt; see the notes after the results.", "values": {"infrared_active_lines": 10, "strongest_line_cm-1": null, "as_calculated_for_the_unstable_structure": {"strongest_line_cm-1": 339, "its_intensity_km_per_mol": 3942, "total_intensity_km_per_mol": 11153, "highest_polar_longitudinal_frequency_cm-1": 587, "lines": [{"frequency_cm-1": -97, "symmetry": "Eg", "relative_intensity": null, "raman_active": true, "kinetic_energy": "O 95%"}, {"frequency_cm-1": 100, "symmetry": "Eg", "relative_intensity": null, "raman_active": true, "kinetic_energy": "La 67%, O 33%"}, {"frequency_cm-1": 121, "symmetry": "Ag", "relative_intensity": null, "raman_active": true, "kinetic_energy": "La 99%"}, {"frequency_cm-1": 130, "symmetry": "Au (∥ c)", "relative_intensity": 18, "raman_active": false, "kinetic_energy": "La 43%, O 32%"}, {"frequency_cm-1": 158, "symmetry": "Eu (⊥ c)", "relative_intensity": 22, "raman_active": false, "kinetic_energy": "La 40%, O 27%, Cu 17%"}, {"frequency_cm-1": 229, "symmetry": "Eg", "relative_intensity": null, "raman_active": true, "kinetic_energy": "O 72%, La 28%"}, {"frequency_cm-1": 250, "symmetry": "Eu (⊥ c)", "relative_intensity": 4, "raman_active": false, "kinetic_energy": "O 88%"}, {"frequency_cm-1": 263, "symmetry": "Ag", "relative_intensity": null, "raman_active": true, "kinetic_energy": "O 100%"}, {"frequency_cm-1": 290, "symmetry": "Au (∥ c)", "relative_intensity": 34, "raman_active": false, "kinetic_energy": "Co 56%, O 42%"}, {"frequency_cm-1": 306, "symmetry": "Eu (⊥ c)", "relative_intensity": 20, "raman_active": false, "kinetic_energy": "Co 59%, Cu 29%"}, {"frequency_cm-1": 308, "symmetry": "Au (∥ c)", "relative_intensity": 3, "raman_active": false, "kinetic_energy": "Cu 68%, Co 18%"}, {"frequency_cm-1": 339, "symmetry": "Eu (⊥ c)", "relative_intensity": 100, "raman_active": false, "kinetic_energy": "O 60%, Cu 29%"}, {"frequency_cm-1": 357, "symmetry": "Ag", "relative_intensity": null, "raman_active": true, "kinetic_energy": "O 99%"}, {"frequency_cm-1": 371, "symmetry": "Au (∥ c)", "relative_intensity": 0, "raman_active": false, "kinetic_energy": "O 100%"}, {"frequency_cm-1": 421, "symmetry": "Eg", "relative_intensity": null, "raman_active": true, "kinetic_energy": "O 100%"}, {"frequency_cm-1": 528, "symmetry": "Au (∥ c)", "relative_intensity": 37, "raman_active": false, "kinetic_energy": "O 93%", "motion": "stretches Cu–O and Co–O"}, {"frequency_cm-1": 568, "symmetry": "Eu (⊥ c)", "relative_intensity": 46, "raman_active": false, "kinetic_energy": "O 95%", "motion": "stretches Cu–O and Co–O"}, {"frequency_cm-1": 619, "symmetry": "Ag", "relative_intensity": null, "raman_active": true, "kinetic_energy": "O 100%", "motion": "stretches Cu–O and Co–O"}]}}, "structure": {"cell": {"a": 5.54, "c": 13.146}, "sites": [["La", "6c", 0, 0, 0.2498], ["Cu", "3a", 0, 0, 0], ["Co", "3b", 0, 0, 0.5], ["O", "18f", -0.0001, 0.4405, 0.2491]], "relaxed_in": "r²SCAN+U (U = 2.3 eV on Co)", "starting_structure": "a calculated one from the Alexandria database"}, "ground_state": {"method": "r²SCAN+U", "program": "dft", "energy_above_hull_meV_per_atom": 3, "magnetic_order": "ferrimagnetic"}, "notes_on_the_results": {"notes": ["HSE06 gave no electronic permittivity. In HSE06 the crystal doesn't keep its magnetic order. So PBEsol stood in for HSE06, with a U of 3.32 eV on Co and 7 eV on Cu. In our tests PBEsol+U's value was 8 to 34% above HSE06's in seven magnets, and 81% in one with a narrow gap, so it doesn't compare well with another crystal's in HSE06.", "No line or strength counts as a value, since the structure is unstable.", "The Born charges, as means over directions and each element's atoms, are 4.31 for La, 2.82 for Cu, 4.88 for Co and −2.72 for O. A line's dipole needn't follow from the mean Born charges, since their principal values run from −3.76 to −1.96 for O.", "The remaining notes are on the crystal's structure and ground state.", "The crystal has moments on Cu, which has no U, and in our tests on such compounds the gap in r²SCAN+U was typically a third of HSE06's."]}, "run_times": {"this_property": ["r²SCAN+U finite-difference Γ-point phonons with their ground state (10 atoms, 6×6×6 k-mesh, spin-polarised): 3.5 min on 16 vCPUs (AMD EPYC).", "r²SCAN+U single point with Berry-phase polarisation (10 atoms, 7×7×7 k-mesh, spin-polarised): 20 s on 4 vCPUs (AMD EPYC).", "r²SCAN+U single point with Berry-phase polarisation, 10 runs (10 atoms, 7×7×7 k-mesh, spin-polarised): 34 to 54 s each on 16 vCPUs (AMD EPYC), summing to 7.2 min.", "HSE06 single point (10 atoms, 4×4×4 k-mesh, spin-polarised): 82 s on 16 vCPUs (AMD EPYC).", "PBEsol+U single point, 13 runs (10 atoms, spin-polarised): from 6 s (50 k-points, light settings) to 19 s (80 k-points) on 4 vCPUs (AMD EPYC), summing to 2.7 min.", "PBEsol+U search for the lowest filling of the orbitals, 2 runs (10 atoms, 3×3×3 k-mesh, spin-polarised, light settings): 5 to 28 s each on 4 vCPUs (AMD EPYC).", "PBEsol+U single point with band energies (10 atoms, 7×7×7 k-mesh, bands at 175 k-points, spin-polarised): 16 s on 16 vCPUs (AMD EPYC).", "PBEsol+U single point with band energies, 2 runs (10 atoms, 7×7×7 k-mesh, spin-polarised): 16 s (bands at 15 k-points) and 20 s (bands at 41 k-points) on 4 vCPUs (AMD EPYC).", "PBEsol+U DFPT permittivity and Born charges with their ground state (10 atoms, 7×7×7 k-mesh, 12×12×12 non-uniform k-mesh for the field's response in a reduced basis, spin-polarised): 6.5 min on 16 vCPUs (AMD EPYC).", "Together these used 5.3 vCPU-hours."]}}